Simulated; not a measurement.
{"formula": "CsSrCuBr4", "space_group": "P2_1/m", "property": "spin–orbit splittings at the band edges", "method": {"name": "r²SCAN with spin–orbit coupling", "program": "dft", "known_error": "In our tests on 11 semiconductors with no atom heavier than tellurium, r²SCAN's split-off energies were typically 5% under the measured ones (in Carrier and Wei, arXiv:cond-mat/0403409), while its gaps are usually too narrow, and its spin splittings have had only one test against measurement (Sakano et al., arXiv:1205.3005)."}, "notes": ["The bands, and so the gap, were made self-consistent with spin–orbit coupling, with no atom moved.", "The crystal has an inversion, which with time reversal keeps every level twofold, so no band's spins are split.", "Coordinates of k are in the reciprocal axes of the conventional cell.", "The remaining notes are on the crystal's structure and ground state.", "r²SCAN binds monovalent Cu in halides too weakly against divalent Cu and the metal, by 0.3 to 0.5 eV for each Cu atom in our tests against measurement. So it makes the real CuCl, CuBr and CuI unstable, and halides with less Cu too stable.", "r²SCAN+rVV10 puts Cu's and Ag's filled d levels too high, so such a compound's gap is typically 1 to 2 eV too narrow, and can close."], "values": {"r²SCAN_gap_without_the_coupling_eV": 2.98, "r²SCAN_gap_with_the_coupling_eV": 2.97, "valence_top_at": "zone-boundary point k = (0.5, 0, 0)", "conduction_bottom_at": "Γ", "valence_spin_splitting_meV": 0, "valence_spin_splitting_coefficient_α_eV_Å": 0, "conduction_spin_splitting_meV": 0, "conduction_spin_splitting_coefficient_α_eV_Å": 0}, "structure": {"cell": {"a": 6.689, "b": 7.351, "c": 9.829, "beta": 111.9}, "sites": [["Cs", "2e", 0.2447, 0.25, 0.0592], ["Sr", "2e", 0.2287, 0.25, 0.5541], ["Cu", "2e", 0.793, 0.25, 0.6844], ["Br", "2e", 0.5724, 0.25, 0.4259], ["Br", "2e", 0.6148, 0.25, 0.8554], ["Br", "4f", 0.0373, 0.5107, 0.7186]], "relaxed_in": "r²SCAN+rVV10", "starting_structure": "a calculated one from the Alexandria database"}, "ground_state": {"method": "r²SCAN+rVV10", "program": "dft", "energy_above_hull_meV_per_atom": 15, "magnetic_order": "none"}, "notes_on_the_results": {"notes": ["Without the coupling, neither edge is a threefold level that lies clear of the other bands, so no split-off energy is given."]}, "run_times": {"this_property": ["r²SCAN single point (14 atoms, 24 k-points): 15 s on 4 vCPUs (Intel Xeon).", "r²SCAN single point (14 atoms, 90 k-points): 5 s on 16 vCPUs (AMD EPYC).", "r²SCAN single point with band energies (14 atoms, 24 k-points, bands at 76 k-points): 15 s on 16 vCPUs (Intel Xeon).", "r²SCAN single point with band energies (14 atoms, 24 k-points, bands at 21 k-points): 19 s on 4 vCPUs (Intel Xeon).", "r²SCAN+SOC single point with band energies (14 atoms, 24 k-points, with a search for the band edges over many further k-points): 9 s on 16 vCPUs (AMD EPYC).", "Together these used 10 vCPU-minutes."]}}